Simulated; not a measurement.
{"formula": "C6H8Cl2N4", "space_group": "C2/c", "property": "orbital make-up of the electronic states", "method": {"name": "r²SCAN+rVV10, with Löwdin's projections of the states", "program": "our DFT code", "known_error": "In our tests on 61 crystals, our DFT code and VASP agreed within 0.05 eV on a centre and 1 point on a share nine times in ten, but another choice of orbitals often changes a share by 10 to 60% of itself, and typically moves a centre by 0.1 eV, or by 0.3 for an early metal's d and 0.7 for a metal's p."}, "notes": ["Our DFT code projects the states on free atoms' orbitals, made orthogonal by Löwdin's method, and our own script averages over energy, so counts and shares are approximate.", "A shell's centre is the mean energy of the middle 80% of its filled states, over all its element's atoms, and its marks are the means around their 10% and 90% points. Its count includes its share of the bonds, so a formally empty shell has one too.", "Energies are from the valence-band top, and states are counted down to −12 eV. A shell may have gaps between its marks, so its centre is a mean and needn't be a level. Weight in a distant band can pull a mark far out, and the centre too.", "The shares of the highest filled and the lowest empty state are means over any states that are degenerate with them. Those within 0.3 eV can differ, since a flatter band nearby can outweigh that state.", "The rest of the states lies in shells that aren't named, such as most elements' outer s, or in no orbital, as between the atoms.", "The remaining notes are on the crystal's structure and ground state.", "In a crystal of molecules, the gap in r²SCAN+rVV10 was typically 35 to 45% narrower than by G₀W₀ in our tests."], "caution": "Some of these results are doubtful; see the notes after them.", "values": {"filled_shells": {"C 2p": {"electrons_per_atom": 2.8, "centre_eV": -5.46, "lower_mark_eV": -10.5, "upper_mark_eV": -1.3}, "H 1s": {"electrons_per_atom": 0.6, "centre_eV": -7.66, "lower_mark_eV": -10.8, "upper_mark_eV": -5.0}, "N 2p": {"electrons_per_atom": 3.3, "centre_eV": -6.77, "lower_mark_eV": -11.0, "upper_mark_eV": -1.7}, "Cl 3p": {"electrons_per_atom": 5.7, "centre_eV": -1.04, "lower_mark_eV": -1.6, "upper_mark_eV": -0.6}}, "shares_within_0.3_eV_of_the_valence_band_top_percent": {"C 2p": 73, "N 2p": 21, "Cl 3p": 5, "the rest": 1}, "shares_within_0.3_eV_of_the_conduction_band_bottom_percent": {"C 2p": 48, "N 2p": 45, "the rest": 7}, "shares_of_the_highest_filled_state_percent": {"C 2p": 72, "N 2p": 19, "Cl 3p": 8, "the rest": 1}, "shares_of_the_lowest_empty_state_percent": {"N 2p": 52, "C 2p": 44, "the rest": 4}}, "structure": {"cell": {"a": 12.875, "b": 10.919, "c": 6.598, "beta": 111.3}, "sites": [["C", "4e", 0, 0.0682, 0.25], ["C", "4e", 0, 0.2008, 0.25], ["C", "8f", 0.083, 0.2784, 0.2341], ["C", "8f", 0.0919, 0.0095, 0.7944], ["H", "8f", 0.0921, 0.4759, 0.2462], ["H", "8f", 0.099, 0.2077, 0.7917], ["H", "8f", 0.1623, 0.2579, 0.2199], ["H", "8f", 0.1794, 0.0104, 0.3357], ["N", "8f", 0.0493, 0.3932, 0.2382], ["N", "8f", 0.0554, 0.1248, 0.7777], ["Cl", "8f", 0.1747, 0.3676, 0.7942]], "relaxed_in": "r²SCAN+rVV10", "starting_structure": "a measured one from the Crystallography Open Database"}, "ground_state": {"method": "r²SCAN+rVV10", "program": "our DFT code", "energy_above_hull_meV_per_atom": 251, "magnetic_order": "none"}, "notes_on_the_results": {"notes": ["What a shell has below the lowest energy that is counted, as in the 2s bands of N, O and F, is left out, so its count can be short. That limit may run through a band here, so the marks and centres of C 2p, H 1s and N 2p may depend on it.", "The remaining notes are on the crystal's structure and ground state.", "Its volume ends 5% smaller than in the measured structure from which it began. The calculation leaves out thermal and zero-point expansion.", "Another structure of this formula, a measured one (COD 2005472) in space group C2/m, made of separate Cl and C₆H₈N₄ groups whose atoms are bonded differently, lies 67 meV per atom below the crystal."]}, "run_times": {"this_property": ["Our DFT code, r²SCAN+rVV10 single point with density of states (40 atoms, 36 k-points, 441-point k-mesh for the density of states): 64 s on 16 vCPUs (Intel Xeon)."]}}